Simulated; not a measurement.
{"formula": "MgZn2Fe3O8", "space_group": "R-3m", "property": "plasma frequency and Fermi velocity", "method": {"name": "r²SCAN+U (U = 2.5 eV on Fe)", "program": "The DFT code and BoltzTraP2 26.3.1", "known_error": "In our tests on 28 metals, its plasma frequencies missed the measured ones by 13% in the median and were mostly too high, most of all in the magnets Fe and FeSn, at 1.7 and 2.6 times the measured."}, "notes": ["BoltzTraP2 interpolated the bands from 213 irreducible k-points. The sums over the Fermi surface are at 300 K, without spin–orbit coupling. The plasma frequency is Drude's, unscreened. All electrons are taken to have one mean free path λ, which isn't calculated. Correlations that make electrons heavier are left out.", "These figures depend on the U, and this method can leave a real Mott insulator metallic.", "These are the figures of the magnetic order that is given, and can change much with that order.", "The remaining notes are on the crystal's structure and ground state.", "r²SCAN+U can choose the wrong magnetic order, or give one to a crystal that really has none."], "caution": "Some of these results are doubtful; see the notes after them.", "structure": {"cell": {"a": 5.941, "c": 14.58}, "sites": [["Mg", "3a", 0, 0, 0], ["Zn", "6c", 0, 0, 0.3797], ["Fe", "9d", 0.5, 0, 0.5], ["O", "6c", 0, 0, 0.2429], ["O", "18h", 0.1534, 0.8466, 0.0907]], "relaxed_in": "r²SCAN+U (U = 2.5 eV on Fe)", "starting_structure": "a guess, made by putting other elements into another crystal's structure, and relaxing or resizing it with learned potentials"}, "values": {"plasma_frequency_eV": 1.49, "rms_fermi_velocity_1e5_m_per_s": 1.46, "resistivity_times_mean_free_path_1e-16_ohm_m2": 34.7, "lowest_plasma_frequency_eV": 0.1, "highest_plasma_frequency_eV": 1.82, "resistivity_times_mean_free_path_along_best_axis_1e-16_ohm_m2": 23.2, "resistivity_times_mean_free_path_along_worst_axis_1e-16_ohm_m2": null}, "ground_state": {"method": "r²SCAN+U", "program": "dft", "energy_above_hull_meV_per_atom": 26, "magnetic_order": "antiferromagnetic"}, "notes_on_the_results": {"notes": ["The plasma frequency is 1.82 eV in the ab plane and 0.10 along c, with a root mean square of 1.49. On their own k-mesh, these sums have 0.42 states per eV and atom at the Fermi level.", "The resistivity times λ is 23.2 × 10⁻¹⁶ Ω m² in the ab plane and 8700 along c, with a harmonic mean of 34.7. A product of over 999 isn't given as a value, since it is only rough, and the k-mesh's noise can make it far too low.", "A plasma frequency under 0.2 eV may be mostly the k-mesh's noise.", "The remaining notes are on the crystal's structure and ground state.", "The ground state's Fermi level lies about 0.2 eV below a gap of about 1.5 eV, with 2 holes between them for every 28 atoms.", "The crystal comes out as a metal with its U, which suits insulators: a U favours moments, and an order of charges or orbitals that would open a gap can be missed."]}, "run_times": {"this_property": ["r²SCAN+U single point with band energies, 5 runs (28 atoms, 392 k-points, spin-polarised): from 24 s (bands at 35 k-points) to 94 s (bands at 320 k-points) on 16 vCPUs (AMD EPYC), summing to 5.0 min.", "BoltzTraP2, band interpolation and Boltzmann transport, 3 runs (28 atoms, 10 bands): from 3 s (213 irreducible k-points) to 4 s (98 irreducible k-points) on 4 vCPUs (AMD EPYC), summing to 11 s.", "Together these used 80 vCPU-minutes."]}}